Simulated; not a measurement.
{"formula": "Y2SnGe2", "space_group": "P4/mbm", "property": "Mössbauer parameters", "of": {"nucleus": "119Sn"}, "method": {"name": "r²SCAN", "program": "dft", "known_error": "In our tests its isomer shifts missed 27 measured ones by 0.12 mm/s on average, and its splittings were typically a quarter off, and too large for tin(II)."}, "notes": ["The parameters are for atoms at rest. Velocities are for the γ ray of 23.87 keV. The splitting has the sign of eQVzz, for the excited level's tabulated quadrupole moment Q of −132 mb (Stone, IAEA, INDC(NDS)-0833, 2021).", "The isomer shift is against CaSnO₃ or SnO₂, from the density at the nucleus by a straight line that is fitted to the measured shifts of 27 sites. How well it ranks similar crystals hasn't been tested.", "Spin–orbit coupling is left out, which can move the gradients at and beside Sn. In our tests it moved some heavy elements' by next to nothing, and Bi's in Bi₂Se₃ by over half."], "values": {"sites": {"Sn": {"isomer_shift_mm_per_s": 2.44, "quadrupole_splitting_mm_per_s": 1.58, "Vzz_1e21_V_per_m2": -19.1, "asymmetry": 0, "Vzz_axis": "along c"}}}, "structure": {"cell": {"a": 7.439, "c": 4.201}, "sites": [["Y", "4g", 0.1797, 0.6797, 0], ["Sn", "2b", 0, 0, 0.5], ["Ge", "4h", 0.3801, 0.8801, 0.5]], "relaxed_in": "r²SCAN", "starting_structure": "a calculated one from the Alexandria database"}, "ground_state": {"method": "r²SCAN", "program": "dft", "energy_above_hull_meV_per_atom": 27, "magnetic_order": "none"}, "notes_on_the_results": {"notes": ["By Löwdin's projections, Sn's valence shell holds 1.50 s and 2.61 p electrons, of which the p orbital along the axis of Vzz holds 1.09 electrons, and the two across it 0.76 each on average. These counts move charge from anions to cations, so they compare only between sites with like neighbours, and to about 0.03 electron. In our tests such counts followed large changes of a gradient, but not always those of about 10%. In a few test crystals an s electron was worth about +3.6 mm/s of shift, and a p electron −0.4."]}, "run_times": {"this_property": ["r²SCAN single point with electric field gradients (10 atoms, 1,664 k-points): 16 s on 16 vCPUs (AMD EPYC).", "r²SCAN single point with electric field gradients (10 atoms, 792 k-points): 22 s on 4 vCPUs (AMD EPYC).", "r²SCAN single point (10 atoms, 384 k-points): 28 s on 4 vCPUs (AMD EPYC).", "Together these used 7.6 vCPU-minutes."]}}